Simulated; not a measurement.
{"formula": "Pd4AuIn", "space_group": "C2/m", "property": "relaxed structure and formation energy", "method": {"name": "r²SCAN", "program": "dft", "known_error": "On alloys and other crystals with few anions or none in our tests, it missed measured formation enthalpies by 0.05 eV per atom and volumes by 1.5% on average. Its competing phases and elements may have used any of our builds. Put on one zero, their energies agreed within 0.13 meV per atom in nine of ten, but about one magnetic run in fifty ended in another state."}, "notes": ["A learned potential took the relaxation's first steps, and DFT finished it. No distortion of lower symmetry was looked for, except any that an order of spins or orbitals brings, so the crystal may be unstable against one.", "The values with spin–orbit coupling rest on a further run, with no atom moved. All the others leave it out.", "The hull is built from a list of measured and predicted phases of these elements, in the same method. Most of those were relaxed by a learned potential and then loosely by DFT, which in a few left the potential's cell as it was.", "In our tests the cohesive energies of 22 transition metals missed by 0.4 eV per atom on average, and a compound carries its elements' errors in proportion.", "The states at the Fermi level are averaged over about 0.1 eV.", "A label such as Pd1 counts that element's sites, in the structure's order.", "The formation energy is relative to fcc Pd (ferromagnetic in r²SCAN, unlike the real metal; the moments lower that metal by about 10 meV per Pd atom), fcc Au and tetragonal In."], "structure": {"cell": {"a": 4.866, "b": 8.52, "c": 4.851, "beta": 107.05}, "sites": [["Pd", "4g", 0, 0.3331, 0], ["Pd", "4h", 0, 0.1664, 0.5], ["Au", "2a", 0, 0, 0], ["In", "2d", 0, 0.5, 0.5]], "relaxed_in": "r²SCAN", "before_relaxation": {"source": "a calculated one from the Alexandria database", "space_group": "C2/m", "cell": {"a": 4.933, "b": 8.551, "c": 4.922, "beta": 107.35}, "sites": [["Pd", "4g", 0, 0.3331, 0], ["Pd", "4h", 0, 0.1666, 0.5], ["Au", "2a", 0, 0, 0], ["In", "2d", 0, 0.5, 0.5]]}}, "values": {"formation_energy_eV_per_atom": -0.355, "energy_above_hull_meV_per_atom": 17, "cohesive_energy_eV_per_atom": 4.06, "band_gap_eV": 0.0, "states_at_fermi_level_per_eV_per_atom": 0.37, "unenhanced_sommerfeld_coefficient_mJ_per_K2_per_mol_of_atoms": 0.86, "density_g_per_cm3": 12.74, "volume_Å3_per_atom": 16.02, "magnetic_order": "none", "formation_energy_with_spin_orbit_eV_per_atom": -0.358, "band_gap_with_spin_orbit_eV": 0.0, "states_at_fermi_level_with_spin_orbit_per_eV_per_atom": 0.37, "dimensions_of_bonding": 3, "is_polar": false, "nearest_neighbours_Å": {"Pd–Au": 2.81, "Pd–In": 2.81, "Pd–Pd": 2.81}, "neighbours": {"Pd1": "7 Pd (4 at 2.81, 1 at 2.84 and 2 at 2.89 Å), 2 In at 2.81 Å and 3 Au (2 at 2.82 and 1 at 2.84 Å) [cuboctahedron]", "Pd2": "2 Au at 2.81 Å, 7 Pd at 2.81 to 2.89 Å and 3 In (2 at 2.82 and 1 at 2.84 Å) [cuboctahedron]", "Au": "10 Pd (4 at 2.81, 4 at 2.82 and 2 at 2.84 Å) and 2 In at 2.89 Å [cuboctahedron]", "In": "10 Pd (4 at 2.81, 4 at 2.82 and 2 at 2.84 Å) and 2 Au at 2.89 Å [cuboctahedron]"}, "lowest_mixture_of_other_formulas": [{"formula": "Pd3In", "space_group": "I4/mmm", "share_of_atoms": 0.667, "formation_energy_eV_per_atom": -0.503, "structure_is_from": "the Materials Project"}, {"formula": "PdAu", "space_group": "I4_1/amd", "share_of_atoms": 0.333, "formation_energy_eV_per_atom": -0.111, "structure_is_from": "our own calculations"}], "energy_above_that_mixture_meV_per_atom": 17}, "notes_on_the_results": {"notes": ["No lower state came from starting with parallel spins."]}, "run_times": {"relaxation_and_ground_state": ["The learned potential PET-MAD, first guess at the structure, which DFT may not use (6 atoms): 12 s on 4 vCPUs (Intel Xeon).", "r²SCAN single point, 5 runs (6 atoms): from 19 s (96 k-points, spin-polarised) to 48 s (10×10×10 k-mesh) on 4 vCPUs (Intel Xeon), summing to 2.4 min.", "r²SCAN relaxation, 2 runs (6 atoms, 5 steps): 12 s (432 k-points) and 17 s (10×10×10 k-mesh) on 16 vCPUs (Intel Xeon).", "r²SCAN single point with band energies (6 atoms, 8×8×8 k-mesh, bands at 654 k-points): 24 s on 16 vCPUs (Intel Xeon).", "r²SCAN single point with density of states (6 atoms, 192 k-points, 1,536-point k-mesh for the density of states): 10 s on 16 vCPUs (Intel Xeon).", "r²SCAN+SOC single point with density of states (6 atoms, 192 k-points, 1,536-point k-mesh for the density of states): 37 s on 16 vCPUs (Intel Xeon).", "Together these used 37 vCPU-minutes."]}}